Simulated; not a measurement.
{"formula": "LiAlSi2O6", "space_group": "C2/c", "property": "the elastic constants, and the bulk, shear and Young's moduli", "method": {"name": "small strains, starting from the crystal as relaxed in rev-vdW-DF2", "program": "VASP 6.6.1", "run_in": "rev-vdW-DF2", "as_run": ["VASP strained the relaxed crystal, in rev-vdW-DF2."], "in_general": "The cell is strained slightly along each independent direction, its atoms are relaxed, and the elastic constants are read from the stresses, in the ground state's own method and magnetic order. The moduli are Hill's means for a dense polycrystal at 0 K. They say how a perfect crystal gives at first, and nothing of when it yields or breaks. Our DFT code, VASP or ABINIT gives the forces and stresses, and our own scripts fit the constants to them. Outside our DFT code they also relax the atoms, and they correct VASP's stress for its cutoff."}, "notes": ["VASP strained the relaxed crystal, in rev-vdW-DF2."], "structure": {"cell": {"a": 9.561, "b": 8.415, "c": 5.251, "beta": 110.44}, "sites": [["Li", "4e", 0, 0.2262, 0.25], ["Al", "4e", 0, 0.5928, 0.25], ["Si", "8f", 0.2067, 0.0939, 0.7416], ["O", "8f", 0.1087, 0.4164, 0.1422], ["O", "8f", 0.1357, 0.2684, 0.7011], ["O", "8f", 0.1435, 0.018, 0.4336]], "relaxed_in": "rev-vdW-DF2", "starting_structure": "a measured one from the Crystallography Open Database"}, "values": {"bulk_modulus_in_GPa": 138, "shear_modulus_in_GPa": 79, "Young's_modulus_in_GPa": 199}, "notes_on_the_results": {"notes": ["Elastic constants in GPa (atoms relaxed under strains of about 1%, x along a and y in the plane of a and b): C₁₁ = 214, C₁₂ = 91.3, C₁₃ = 102, C₂₂ = 216, C₂₃ = 87.6, C₃₃ = 265, C₄₄ = 95.8, C₅₅ = 96.9, C₆₆ = 78.3, C₁₅ = 32.1, C₂₅ = 1.6, C₃₅ = −13.5, C₄₆ = 1.1.", "A polycrystal, by Hill's mean: bulk modulus 138 GPa, shear modulus 79.0 GPa, Young's modulus 199 GPa, Poisson's ratio 0.26."]}, "run_times": {"this_calculation": ["The learned potential PET-OMat, finite-difference Hessian to precondition DFT's relaxation, 9 runs (20 atoms): 8 to 12 s each on 4 vCPUs (AMD EPYC), summing to 87 s.", "VASP, rev-vdW-DF2 relaxation in a fixed cell for the elastic constants, 9 runs (20 atoms, 96 k-points): from 2.0 min to 3.8 min (both of those: 3 steps) on 32 vCPUs, summing to 25 min.", "Together these used 13 vCPU-hours."]}}